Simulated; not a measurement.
{"formula": "NdMnO3", "space_group": "Pnma", "property": "band gap and magnetic moments under pressure", "method": {"name": "r²SCAN+U (U = 1.7 eV on Mn), from cells of slightly less and more volume with the shape and atoms relaxed, at 0 K", "program": "our DFT code", "known_error": "In our tests of r²SCAN on nine mostly stiff crystals without moments, the gap's dE/d ln V was on average 1.0 eV from the measured one and its dE/dP 7 meV per GPa, though a soft crystal's error per GPa can be many times that, and those tests say nothing of a magnet's slopes; none of those tests used our PAW files with 4f in the core."}, "notes": ["With 4f held in the core, the band edges are those of the other electrons, and the real crystal may have a 4f level between them.", "The remaining notes are on the crystal's structure and ground state.", "Nd is calculated as trivalent, with its 4f electrons held in the core, so their moment and levels are left out. Its PAW file is pslibrary's, regenerated with an added f projector that was set by agreement with VASP.", "In our tests on oxides, the gap in r²SCAN with a U missed measured ones by 0.5 eV on average, and was about as often too wide as too narrow.", "r²SCAN+U can choose the wrong magnetic order, or give one to a crystal that really has none."], "values": {"gap_slope_with_pressure_meV_per_GPa": -57.9, "gap_slope_with_log_volume_eV": 8.5, "least_direct_gap_slope_with_log_volume_eV": 8.09, "log_moment_slope_with_log_volume": 0.15, "hydrostatic_bulk_modulus_GPa": 147}, "structure": {"cell": {"a": 5.852, "b": 7.595, "c": 5.435}, "sites": [["Nd", "4c", 0.0709, 0.25, 0.4853], ["Mn", "4a", 0, 0, 0], ["O", "4c", 0.4769, 0.25, 0.5907], ["O", "8d", 0.1838, 0.5456, 0.7145]], "relaxed_in": "r²SCAN+U (U = 1.7 eV on Mn)", "starting_structure": "a calculated one from the Materials Project"}, "ground_state": {"method": "r²SCAN+U", "program": "our DFT code", "energy_above_hull_meV_per_atom": 0, "band_gap_eV": 0.18, "magnetic_order_without_4f_moments": "ferromagnetic"}, "notes_on_the_results": {"notes": ["With 1% less and more volume (steps of 0.01 in ln V), and the shape and atoms relaxed, in the same magnetic order, the pressure changes by +1.51 and −1.43 GPa, which is a bulk modulus of 147 GPa. Each 1% of volume changes a by 0.67%, b by 0.09% and c by 0.24%.", "The r²SCAN+U gap changes by −86 meV when squeezed and by +84 meV when stretched, so dE/d ln V is 8.50 eV and dE/dP is −57.9 meV per GPa.", "The least direct gap changes by −81 meV when squeezed and by +80 meV when stretched, so its dE/d ln V is 8.09 eV and its dE/dP is −55.1 meV per GPa.", "The integral of the spin density's size, which is 0.84 μB per atom, changes by −0.15% when squeezed and by +0.15% when stretched, so d ln m/d ln V is 0.15. The net moment doesn't change.", "The remaining notes are on the crystal's structure and ground state.", "The crystal's relaxation began in space group P2_1/c with 20 atoms in the primitive cell, and ended within 0.03 Å of the higher symmetry of space group Pnma.", "The gap depends on the magnetic order: on the k-points of the final runs in r²SCAN+U, an order with opposed spins at +5.6 meV per Mn has a gap about 1.1 eV wider than the given order's."]}, "run_times": {"this_property": ["Our DFT code, r²SCAN+U relaxation in a fixed cell, 6 runs (20 atoms, 160 k-points, spin-polarised): from 14 s (1 step) to 49 s (4 steps) on 16 vCPUs, summing to 3.1 min.", "Our DFT code, r²SCAN+U single point with band energies, 3 runs (20 atoms, 160 k-points, spin-polarised): from 16 s (bands at 117 k-points) to 31 s (bands at 183 k-points) on 16 vCPUs (AMD EPYC), summing to 76 s.", "Together these used 70 vCPU-minutes."]}}